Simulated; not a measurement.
{"formula": "La2OS2", "space_group": "Pnma", "property": "dielectric response", "method": {"name": "r²SCAN perturbation theory, at 0 K", "program": "dft", "known_error": "In our tests against measurements, in r²SCAN, electronic permittivities of main-group and closed-shell compounds were typically 4% too high (65 crystals), and static ones under 20 were 4% off (85, mostly measured at room temperature)."}, "notes": ["The indices and the reflectance, at normal incidence, hold well below the gap and above the vibrations, and the polarisability is by Clausius and Mossotti's relation. A single permittivity is a mean over directions, and the single index and the reflectance follow from the mean electronic permittivity. The principal indices are listed lowest first, and the birefringence is their spread.", "Tensors have x along a and y in the plane of a and b, and a Born tensor is that of the atom at its site's listed position, with a row for each direction of the field. An element's sites are numbered in the structure's order.", "The listed frequencies are harmonic, at Γ and transverse, with each degenerate set given once. Stability away from Γ wasn't calculated.", "The remaining notes are on the crystal's structure and ground state.", "The gap in r²SCAN is typically 20 to 30% too narrow, by our tests."], "caution": "Some of these results are doubtful; see the notes after them.", "structure": {"cell": {"a": 15.997, "b": 4.084, "c": 7.143}, "sites": [["La", "4c", 0.039, 0.25, 0.2082], ["La", "4c", 0.1727, 0.25, 0.7582], ["O", "4c", 0.0329, 0.25, 0.8665], ["S", "4c", 0.3261, 0.25, 0.5415], ["S", "4c", 0.3936, 0.25, 0.0137]], "relaxed_in": "r²SCAN", "starting_structure": "a calculated one from the Materials Project"}, "values": {"static_permittivity": 19.4, "electronic_permittivity": 5.56, "ionic_permittivity": 13.8, "refractive_index": 2.36, "principal_refractive_indices": [2.285, 2.393, 2.394], "birefringence": 0.109, "reflectance_below_the_gap": 0.164, "electronic_polarisability_Å3_per_formula_unit": 16.8, "static_permittivity_tensor": [[19.9, 0, 0], [0, 20.4, 0], [0, 0, 17.9]], "electronic_permittivity_tensor": [[5.22, 0, 0], [0, 5.73, 0], [0, 0, 5.73]], "born_charges_e": [{"site": "La1", "mean": 4.22, "tensor": [[3.68, 0, -0.12], [0, 4.65, 0], [0.04, 0, 4.33]]}, {"site": "La2", "mean": 4.06, "tensor": [[4.05, 0, -0.19], [0, 4.19, 0], [-0.4, 0, 3.93]]}, {"site": "O", "mean": -3.04, "tensor": [[-3.19, 0, 0.14], [0, -3.21, 0], [0.11, 0, -2.72]]}, {"site": "S1", "mean": -2.66, "tensor": [[-2.42, 0, 0.3], [0, -2.82, 0], [0.25, 0, -2.73]]}, {"site": "S2", "mean": -2.58, "tensor": [[-2.11, 0, 0.27], [0, -2.81, 0], [0.38, 0, -2.81]]}], "infrared_active_frequencies_cm-1": [36, 52, 89, 104, 115, 150, 154, 161, 162, 187, 192, 200, 202, 206, 231, 254, 257, 304, 352, 354, 424, 473], "permittivity_that_each_adds": [1.01, 0.15, 0.37, 0.54, 0.35, 0.0, 1.5, 0.17, 0.26, 3.8, 2.02, 0.74, 0.0, 0.57, 0.88, 0.12, 0.0, 0.69, 0.05, 0.28, 0.28, 0.01], "other_optical_frequencies_cm-1": [31, 56, 64, 70, 76, 79, 88, 101, 101, 105, 124, 130, 159, 160, 175, 188, 192, 192, 193, 194, 197, 199, 205, 208, 235, 247, 254, 286, 304, 332, 335, 354, 354, 415, 421], "highest_polar_longitudinal_frequency_cm-1": 475}, "ground_state": {"method": "r²SCAN", "program": "dft", "energy_above_hull_meV_per_atom": 8, "magnetic_order": "none"}, "notes_on_the_results": {"notes": ["The k-mesh may be coarse for the vibrations. It wasn't refined further, since a small error in their forces would change the static permittivity by under 4%.", "Of the 13.8 that the ions add to the mean permittivity, 3.80 comes from the vibration at 187 cm⁻¹ (kinetic energy 73% S and 24% La), 2.02 from that at 192 cm⁻¹ (75% S and 24% La) and 1.50 from that at 154 cm⁻¹ (53% La and 46% S). The lowest vibration that adds 0.1 or more is at 36 cm⁻¹ (76% La and 19% S), and adds 1.01. The polar vibrations' mean frequency, weighted by what each adds and taken over inverse squares, is 105 cm⁻¹.", "The lowest optical vibration's kinetic energy is 81% La and 15% S, and the highest one's 90% O.", "The structure's symmetry forbids piezoelectricity.", "The remaining notes are on the crystal's structure and ground state.", "The crystal lies 8 meV per atom above another structure of this formula, one from the Materials Project in space group P2_1/c."]}, "run_times": {"this_property": ["r²SCAN DFPT Γ-point phonons, permittivity and Born charges with their ground state (20 atoms, 36 k-points, further k-points of its own for the field's response): 83 s on 16 vCPUs (Intel Xeon)."]}}